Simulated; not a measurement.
{"material": "amorphous Hf₇₉La₂₁ oxide", "nominal_atomic_percent": {"Hf": 27.29, "La": 7.25, "O": 65.46}, "how_its_cells_were_made": "The learned potential PET-MAD-S 1.6 cooled 6 melts of about 100 atoms (starting temperature 4300 to 4500 K) at 94 to 99 K/ps, with its pressure corrected to DFT's, to 45% of their starting temperature, and then to 300 K in a few ps. VASP, in r²SCAN+rVV10 without spin, then relaxed each glass's atoms and volume at 0 K. Springs kept the hot anions from pairing. So fast a quench leaves more disorder than a real glass has, and the composition may really crystallise or unmix.", "cell": "Number 4 of 6. One cell's values scatter about the glass's.", "atoms_in_the_cell": {"Hf": 27, "La": 6, "O": 63}, "structure": {"method": "A learned potential's quench, last relaxed in r²SCAN+rVV10 by our DFT code.", "cubic_cell_side_angstrom": 10.718, "positions_angstrom": {"Hf": [[3.74, 4.5, 3.7], [9.74, 2.38, 3.51], [0.25, 6.74, 9.01], [3.36, 0.75, 0.11], [10.49, 8.13, 6.35], [5.54, 6.08, 1.42], [6.35, 1.05, 9.74], [3.99, 4.15, 10.02], [9.11, 9.96, 8.96], [8.41, 4.71, 8.33], [6.5, 9.25, 1.05], [9.46, 7.22, 1.19], [5.12, 7.54, 9.01], [0.75, 4.57, 1.51], [2.38, 1.7, 2.98], [5.59, 4.85, 6.89], [2.85, 6.55, 6.05], [5.08, 8.42, 3.75], [7.43, 2.04, 6.72], [5.53, 9.96, 6.71], [7.57, 7.47, 6.83], [0.31, 4.37, 6.35], [0.35, 10.44, 1.43], [7.67, 3.66, 0.97], [0.18, 0.97, 6.14], [2.29, 9.61, 4.87], [2.1, 9.58, 8.49]], "La": [[8.39, 9.76, 4.22], [2.45, 7.62, 0.94], [3.49, 2.12, 6.87], [8.18, 5.51, 3.89], [0.29, 2.33, 9.5], [5.86, 1.79, 3.44]], "O": [[5.87, 4.41, 0.24], [4.17, 6.23, 10.35], [3.55, 5.81, 2.16], [7.3, 5.57, 6.06], [10.36, 5.91, 2.55], [5.09, 10.36, 10.57], [6.75, 0.44, 5.54], [9.42, 7.83, 9.99], [9.03, 7.5, 5.06], [5.89, 3.08, 5.79], [6.76, 3.52, 8.12], [4.55, 2.2, 10.02], [1.95, 10.35, 3.02], [10.05, 4.09, 4.63], [3.7, 2.45, 4.35], [10.21, 0.13, 10.43], [4.04, 9.2, 8.11], [0.29, 8.48, 1.67], [10.08, 3.2, 1.55], [8.24, 8.57, 2.0], [1.08, 2.65, 7.02], [6.32, 7.54, 0.05], [0.16, 8.82, 8.24], [9.06, 3.41, 6.97], [7.91, 0.94, 8.39], [6.9, 1.84, 0.78], [2.08, 7.57, 9.24], [6.23, 10.0, 2.99], [2.23, 9.75, 10.66], [9.69, 0.48, 2.67], [0.84, 6.34, 6.78], [2.03, 3.7, 2.74], [7.91, 3.11, 3.04], [3.14, 7.77, 4.34], [0.12, 9.76, 5.16], [7.85, 5.69, 1.47], [10.37, 0.6, 7.97], [5.44, 0.97, 7.74], [6.6, 6.16, 8.34], [5.48, 4.16, 2.83], [0.85, 1.77, 4.33], [4.53, 5.53, 5.22], [2.1, 3.91, 10.61], [4.07, 1.27, 1.97], [8.78, 9.2, 6.93], [2.39, 0.93, 8.97], [9.06, 1.41, 5.25], [6.36, 8.44, 5.44], [9.23, 6.62, 7.66], [0.47, 6.12, 0.19], [4.29, 6.61, 7.42], [1.95, 8.4, 6.48], [1.55, 1.41, 1.07], [7.58, 10.14, 10.33], [4.61, 8.32, 1.78], [3.96, 4.1, 8.05], [6.53, 8.76, 8.07], [8.74, 3.74, 10.03], [4.25, 10.06, 5.08], [10.65, 4.71, 8.5], [6.18, 6.86, 3.23], [2.14, 4.74, 5.38], [2.1, 0.2, 6.45]]}}, "density": {"method": "The volume that VASP's r²SCAN+rVV10 gave after the learned potential's quench.", "known_error": "It was 4% from the measured density (root mean square) in 45 oxide glasses and dense films.", "g_per_cm3": 8.98}, "thermal_conductivity": {"method": "Calculated by the harmonic theory of Allen and Feldman, in r²SCAN+rVV10 without spin, by our plane-wave PAW DFT code. That relaxed the cell's atoms again at its volume, to 0.003 eV/Å, and found its force constants by perturbation theory, at 500 eV and Γ. They were interpolated to 4×4×4 wavevectors, with the long-ranged forces of the Born charges. A mode's diffusivity sums its couplings to the others by the heat flux, and we gave that sum's delta function a Gaussian's standard deviation of 1.1 meV, which is four spacings of the lower half of the modes. The modes have Bose–Einstein statistics, and the structure is frozen at every temperature. Anharmonicity, the long free paths of sound waves, any electrons' heat and a film's interfaces are left out.", "known_error": "It usually reads low, and it failed its check on films. For about 55 bulk oxide glasses at room temperature, it gave a median 0.8 of the measured value, and 0.65 to 1.1 for eight in ten. About a quarter of those were measured as diffusivities, which we multiplied by our own heat capacities. For 19 oxide and nitride films the median was 0.8 too, but that range was 0.5 to 1.6, and it predicted the changes between one laboratory's films no better than assuming none. In–Zn and In–Ga–Zn oxides read 0.45 to 0.75, and no oxide of Hf or Zr could be checked. Other temperatures are nearly unchecked, and the cold values can be much lower still, as Si₃N₄'s was at 100 K.", "at_300_k_w_per_m_k": 0.835, "along_x_y_and_z_at_300_k_w_per_m_k": [0.867, 0.835, 0.803], "by_temperature_w_per_m_k": {"100 K": 0.419, "150 K": 0.573, "200 K": 0.69, "250 K": 0.775, "300 K": 0.835, "400 K": 0.909, "500 K": 0.95, "600 K": 0.975}}, "dielectric_response": {"method": "Perturbation theory in r²SCAN+rVV10 by our DFT code, on a shifted 2×2×2 mesh, with the ions' part from the harmonic modes at Γ. One soft mode can dominate that part in a cell.", "known_error": "These weren't themselves checked against measurements. In 356 oxide cells both constants were a median 2% above those of a method in VASP, whose static constant erred by about 25% against measured oxides. That one was 1.6 to 1.8 times too high for five of nine films with much La or Zr, and only 0.4 to 0.6 of the four highest measured constants, those of Nb₂O₅, SrTa₂O₆, LaLuO₃ and a bismuth borate.", "electronic_dielectric_constant": 4.39, "static_dielectric_constant": 19.5, "mean_born_charges_e": {"Hf": 4.91, "La": 4.35, "O": -2.52}}, "run_times": ["r²SCAN+rVV10 relaxation, perturbation theory with a field and Allen–Feldman sums in our DFT code (96 atoms): 727 s on 16 vCPUs (AMD EPYC)."]}